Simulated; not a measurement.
{"step": "Si–H + H in a bond of the channel → bare Si + H₂, in a cell of charge +1", "site": "a dangling bond on Si, backed by three Si", "place": "0.4 Å into the Si from interface 1, the upper (001) face of Si under SiO₂", "stack": "HfO₂/SiO₂ on Si(001)", "series": ["H that takes the H off one passivated site (at H104, a dangling bond on Si, backed by three Si) in a stack of HfO₂/SiO₂ on Si(001), by that H", "the step X–H + H in a bond of the channel → bare X + H₂, in a cell of charge +1 (X is the site's own atom), at the dangling bonds in a stack of HfO₂/SiO₂ on Si(001)", "X–H + H in a bond of the channel → bare X + H₂, in a cell of charge +1 (X is the site's own atom), at the dangling bond that H104 leaves in a stack of HfO₂/SiO₂ on Si(001), and in stacks of the same bonding, by the channel's share of Ge"], "model": "The clean cell has 289 atoms and is 10.9 × 10.9 Å in the plane. It repeats 16 Å of Si, 6 Å of amorphous SiO₂, 10 Å of amorphous HfO₂ and 6 Å of amorphous SiO₂, with no vacuum. The cell is a periodic stack of 16 Å of Si(001), at its own r²SCAN lattice in the plane, and 10 Å of amorphous HfO₂, of about 9.5 g/cm³, with 6 Å of amorphous SiO₂ between them on each side. The channel's two faces have 24 Si–O and 4 Si–H bonds, and 2 Si–Si between their own atoms. The film has just enough oxygen to close every shell. The learned potentials NEP89 and PET-MAD melted the film and cooled it over about 160 ps, with restraints that kept the faces' chosen bonds, the layers and a small dipole, and kept it from crystallising. It was chosen from several such quenches for a clean gap and a weak field in the channel, in r²SCAN. r²SCAN made and undid 24 defects in it, to let it settle, and relaxed its atoms and its period. A real interface has many local structures, and this is only one model.", "method": "Plane-wave PAW DFT in our DFT code, with waves that fade out about a cutoff of 510 eV and end at 561, the one k-point (¼, ¼, ¼) and 0.01 eV of Gaussian smearing. A model of springs sketched routes for this step, with its possible partners and the sides from which they meet. A learned potential followed those, and proposed 2 routes. The meta-GGA r²SCAN took a single point at each one's top, and relaxed the ends of each, with all atoms free in a fixed lattice. It ran a climbing-image nudged elastic band of five inner images on 2 of them, and the one with about the lowest top is given, with a preference for the named bonds and for low ends. The screened hybrid HSE06 then relaxed that route's ends and band again. The values in the double range-separated hybrid HISS are single points on HSE06's structures. A charge's periodic images are removed by this study's own solution of Komsa and Pasquarello's model for layered dielectrics. A band edge is the bulk's in the same functional, lined up by the potential in its layer. Every functional's start, top and end were solved with a search for lower electronic states. This is one step at one site of one model, and another mechanism can be lower. The energies have no vibrations, tunnelling or temperature.", "known_errors": "Against 10 measured activation energies of H₂'s reaction with dangling bonds and of the H's loss, with zero-point terms, HSE06 was 0.35 eV off on average (16% of their size). That missed our marks, but beat predicting no change between like cases. The others' mean misses were: HISS 0.36 eV (17%), r²SCAN 0.39 eV (18%). At the Si and Ge of a channel, its barriers counted from H₂ in the gas were on average 0.33 eV too low (21%), and its energies to free an H atom 0.48 eV too high (18%). Some of the measured barriers count from H₂ dissolved in the oxide, which could move that first error by 0.1 eV (6%) either way. Those are all in Si, SiGe, SiC or SiO₂, and no other material's, passivant's or step's energy was checked. This stack's HSE06 barrier for holes from Si into amorphous SiO₂, as a mean over its interfaces, is 0.61 eV (14%) under the median of 4 laboratories' measurements. This stack's HSE06 barrier for holes from amorphous HfO₂ into amorphous SiO₂, as a mean over its interfaces, is 0.54 eV (53%) under the median of 2 laboratories' measurements. This stack's HSE06 barrier for electrons from the valence edge of Si into amorphous SiO₂, as a mean over its interfaces, is 0.63 eV (15%) under the median of 2 laboratories' measurements. In 162 cases drawn at random, a wider search from another seed found a top over 0.1 eV lower in r²SCAN for 11, by up to 1.05 eV (65% of its barrier). In 124 cases, VASP's r²SCAN barrier on the same structures differed by 0.01 eV on average (0.9%). A site alone was relaxed once from the clean stack's structure, with no search for lower forms. ", "conventions": "The reaction energy is the end's less the start's. Each is this route's own local minimum, with the reactants or the products side by side, and their lowest form can lie well under it. Atoms keep their numbers in the clean stack, but for added ones and the site's own H, which follow those, and z runs across the layers. Each near atom is given in one periodic image, so a bond may cross the cell's edge. An IAO charge is an atom's charge in our DFT code's intrinsic atomic orbitals. This thin cell's gap is wider than the bulk's, so it can hold a carrier on atoms that it would leave in a thick layer.", "bonds_in_HSE06": {"broken": ["Si82–H291", "Si93–H290", "Si93–H291"], "formed": ["Si82–Si93", "H290–H291"]}, "barrier_eV": {"HSE06": 0.86, "HISS": 1.0, "r²SCAN": 0.86}, "reverse_barrier_eV": {"HSE06": 0.46, "HISS": 0.51, "r²SCAN": 0.54}, "reaction_energy_eV": {"HSE06": 0.4, "HISS": 0.49, "r²SCAN": 0.32}, "eV over the neutral dangling bond alone, H₂ in the gas and a hole at the valence edge of Si": {"start": {"HSE06": -0.42, "HISS": -0.64, "r²SCAN": -0.17}, "top": {"HSE06": 0.44, "HISS": 0.36, "r²SCAN": 0.7}, "end": {"HSE06": -0.02, "HISS": -0.15, "r²SCAN": 0.16}}, "agreement_of_the_functionals": {"spread_of_the_barrier": "0.14 eV, or 16% of HSE06's barrier", "all_give_the_reaction_energy_one_sign": true}, "paths": {"HSE06": {"distance_along_it_angstrom": [0.0, 0.62, 1.19, 1.65, 2.31, 2.86, 3.08], "uncorrected_energy_eV": [0.0, 0.24, 0.85, 0.56, 0.4, 0.39, 0.39], "lengths_angstrom": {"Si82–Si93": [3.04, 2.68, 2.48, 2.37, 2.35, 2.34, 2.34], "Si82–H291": [1.64, 1.64, 2.03, 2.47, 2.96, 3.33, 3.4], "Si90–H291": [3.04, 2.8, 2.99, 3.2, 3.56, 3.77, 3.8], "Si93–H290": [1.49, 1.49, 1.6, 1.84, 2.08, 2.22, 2.32], "Si93–H291": [1.62, 1.65, 1.62, 1.79, 2.03, 2.28, 2.3], "H290–H291": [2.23, 1.79, 1.1, 0.81, 0.77, 0.76, 0.76]}}, "r²SCAN": {"distance_along_it_angstrom": [0.0, 0.64, 1.27, 1.92, 2.64, 3.12, 3.74], "uncorrected_energy_eV": [0.0, 0.22, 0.85, 0.53, 0.42, 0.38, 0.36], "lengths_angstrom": {"Si82–Si93": [3.09, 2.71, 2.47, 2.36, 2.34, 2.34, 2.33], "Si82–H291": [1.64, 1.63, 2.05, 2.68, 3.17, 3.46, 3.73], "Si90–H291": [3.02, 2.79, 2.99, 3.3, 3.64, 3.71, 3.77], "Si93–H290": [1.49, 1.49, 1.6, 1.95, 2.33, 2.66, 2.96], "Si93–H291": [1.62, 1.67, 1.63, 1.93, 2.29, 2.65, 2.88], "H290–H291": [2.27, 1.84, 1.09, 0.78, 0.76, 0.75, 0.75]}}}, "hydrogen's_vibrations_in_r²SCAN": {"moving_atoms_with_all_others_held": ["H290", "H291"], "harmonic_modes_per_cm": {"start": [378, 545, 610, 869, 1759, 2144], "top": ["1032i", 432, 608, 813, 1663, 1812], "end": [113, 171, 193, 220, 286, 4338]}, "zero_point_energy_to_add_eV": {"barrier": {"H": -0.061, "D": -0.043}, "reverse_barrier": {"H": 0.001, "D": 0.0}, "reaction_energy": {"H": -0.061, "D": -0.043}}}, "rates": {"about": "Estimates as (kT/h) exp(−barrier/kT), with any zero-point term above, and with no entropy or tunnelling. They are for atoms that already lie as at that end, so the supply of a reactant isn't in them. A barrier under 0.15 eV has none, nor has a path with no top between its ends, or an end that is held or that lies over a dip. The isotope ratio is from the harmonic partition functions of the modes above. An error of 0.1 eV is a factor of 18 at 125 °C, and of 6 at 400 °C.", "forward at 125 °C": {"log10_per_second": {"HSE06": 2.8, "HISS": 1.0, "r²SCAN": 2.8}, "spread_in_decades": 1.8, "rate_over_that_with_D_for_every_moving_H": 1.9}, "forward at 400 °C": {"log10_per_second": {"HSE06": 7.2, "HISS": 6.1, "r²SCAN": 7.2}, "spread_in_decades": 1.1, "rate_over_that_with_D_for_every_moving_H": 1.6}, "reverse at 125 °C": {"log10_per_second": {"HSE06": 7.1, "HISS": 6.5, "r²SCAN": 6.1}, "spread_in_decades": 1.0, "rate_over_that_with_D_for_every_moving_H": 2.4}, "reverse at 400 °C": {"log10_per_second": {"HSE06": 9.7, "HISS": 9.3, "r²SCAN": 9.1}, "spread_in_decades": 0.6, "rate_over_that_with_D_for_every_moving_H": 2.2}}, "electrons_in_HSE06": {"gap of Si, eV": 1.13, "start": {"iao_charges": {"H290": -0.03, "H291": -0.1, "Si93": 0.27, "Si82": 0.13, "Si90": 1.09}, "localised orbitals over the valence edge of Si": [{"eV": 0.92, "spin": "both", "filling": 0.0, "largest_shares": {"Si93": 0.13, "Si82": 0.13, "H291": 0.08, "Si92": 0.03}}]}, "top": {"iao_charges": {"H290": 0.04, "H291": 0.13, "Si93": 0.12, "Si82": -0.08, "Si90": 1.08}}, "end": {"iao_charges": {"H290": 0.06, "H291": 0.04, "Si93": 0.21, "Si82": -0.1, "Si90": 1.09}, "localised orbitals over the valence edge of Si": [{"eV": 0.52, "spin": "both", "filling": 0.0, "largest_shares": {"Si93": 0.3, "Si79": 0.06, "Si71": 0.06}}]}}, "ends_in_HSE06": {"start": [{"atom": "H290", "bonds_angstrom": {"Si93": 1.489}}, {"atom": "H291", "bonds_angstrom": {"Si93": 1.623, "Si82": 1.636}, "bond_angles_degrees": [138.2]}, {"atom": "Si93", "bonds_angstrom": {"H290": 1.489, "H291": 1.623, "Si87": 2.363, "Si92": 2.415}, "bond_angles_degrees": [91.7, 103.1, 112.7, 113.5, 116.0, 116.6]}, {"atom": "Si82", "bonds_angstrom": {"H291": 1.636, "Si77": 2.335, "Si90": 2.341, "Si74": 2.348}, "bond_angles_degrees": [98.1, 105.9, 107.4, 110.6, 113.4, 120.3]}, {"atom": "Si90", "bonds_angstrom": {"O101": 1.608, "O98": 1.624, "Si81": 2.296, "Si82": 2.341}, "bond_angles_degrees": [104.0, 105.4, 105.7, 109.6, 113.5, 118.8]}], "end": [{"atom": "H290", "bonds_angstrom": {"H291": 0.76}}, {"atom": "H291", "bonds_angstrom": {"H290": 0.76}}, {"atom": "Si93", "bonds_angstrom": {"Si87": 2.328, "Si82": 2.34, "Si92": 2.441}, "bond_angles_degrees": [111.0, 117.0, 119.6]}, {"atom": "Si82", "bonds_angstrom": {"Si93": 2.34, "Si77": 2.355, "Si90": 2.358, "Si74": 2.371}, "bond_angles_degrees": [89.8, 101.0, 109.3, 113.8, 115.6, 121.7]}, {"atom": "Si90", "bonds_angstrom": {"O101": 1.615, "O98": 1.626, "Si81": 2.314, "Si82": 2.358}, "bond_angles_degrees": [105.1, 105.3, 106.9, 110.1, 110.8, 118.4]}]}, "near_atoms_in_HSE06_angstrom": {"start": {"H291": [0.01, -0.04, -0.76], "H290": [0.53, -1.15, 1.11], "Si93": [0.25, -1.58, -0.29], "Si82": [-0.78, 0.76, -1.95], "Si90": [-2.4, 1.82, -0.62], "O101": [-1.92, 2.58, 0.71], "O98": [-3.35, 0.6, -0.12], "Si87": [2.11, -2.24, -1.59], "Si92": [-1.71, -2.97, -0.47], "O105": [3.23, 1.41, 0.82], "Si77": [0.8, 2.02, -3.11], "O120": [-2.29, 1.13, 2.86], "Si74": [-1.96, -0.74, -3.31], "O103": [-2.48, -3.05, 0.99], "O289": [2.5, 0.73, 3.27], "Si119": [-2.37, 2.62, 2.28], "Si83": [-3.27, -2.06, -1.95], "O214": [-2.95, -1.39, 2.98], "Si89": [-4.38, -0.6, -0.53], "Si79": [0.75, -3.51, -3.08], "O201": [1.71, -1.58, 4.28], "Si84": [-0.68, -4.78, -1.66], "Si81": [-3.46, 3.3, -2.02], "O272": [-3.89, 3.22, 2.39], "Si66": [-0.63, 3.35, -4.47], "Si65": [-3.36, 0.6, -4.63], "Si73": [-4.77, 1.86, -3.28], "Si91": [-4.91, 4.41, -0.62]}, "top, those over 0.1 Å from the start": {"H291": [0.0, 0.0, 0.0], "H290": [0.34, -0.75, 0.73], "Si93": [0.13, -1.47, -0.68], "Si82": [-0.68, 0.58, -1.82]}, "end, those over 0.1 Å from the start": {"H291": [-0.01, -0.59, 1.29], "H290": [0.72, -0.83, 1.3], "Si93": [0.1, -1.41, -0.86], "Si82": [-0.67, 0.57, -1.83], "Si90": [-2.33, 1.73, -0.62]}}, "other_routes_in_r²SCAN": ["Its top lies 0.04 eV over the given one's."], "run_times": ["r²SCAN relaxation in our DFT code (289 atoms): 156 s on 16 vCPUs (AMD EPYC).", "r²SCAN single point with a search for lower states in our DFT code (289 atoms): 184 s on 32 vCPUs (AMD EPYC).", "sketches of the reaction's routes from a model of springs: 4 s on 2 vCPUs (AMD EPYC).", "searches for saddles and their ends with a learned potential, and not DFT (290 atoms): 27 s on one shared H100.", "r²SCAN single point in our DFT code, 2 runs (290 atoms): 110 to 126 s each on 16 vCPUs (Intel Xeon 6975P-C).", "r²SCAN relaxation of a reaction's end in our DFT code, 5 runs (288 to 290 atoms): 157 to 843 s each on 16 vCPUs (AMD EPYC, Intel Xeon, Intel Xeon Platinum 8488C).", "r²SCAN elastic band in our DFT code, 2 runs (290 atoms): 1,712 to 3,763 s each on 32 vCPUs (Intel Xeon).", "r²SCAN single point with a search for lower states in our DFT code, 4 runs (288 to 290 atoms): 19 to 44 s each on one H100.", "HSE06 relaxation in our DFT code (289 atoms): 481 s on 32 vCPUs (AMD EPYC).", "HSE06 single point with a search for lower states in our DFT code, 5 runs (288 to 290 atoms): 61 to 84 s each on one H100.", "HSE06 relaxation of a reaction's end in our DFT code, 3 runs (288 to 290 atoms): 25 to 40 s each on one H100.", "HSE06 elastic band in our DFT code (290 atoms): 159 s on one H100.", "HISS single point with a search for lower states in our DFT code, 4 runs (288 to 290 atoms): 80 to 109 s each on one H100.", "HISS single point with a search for lower states in our DFT code (289 atoms): 100 s on one H200.", "r²SCAN displacements of hydrogen in our DFT code, 3 runs (290 atoms): 497 to 1,320 s each on 16 vCPUs (AMD EPYC, Intel Xeon)."]}